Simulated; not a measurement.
{"formula": "La2Rh4ZnSb3", "space_group": "P-4m2", "property": "magnetic ground state among collinear orders", "method": {"name": "r²SCAN", "program": "dft", "known_error": "On metals with no moment on V to Ni or in an f shell in our tests, it told rightly whether a magnet has a net moment or is an antiferromagnet in 4 of 7, gave moments to 7 of 18 that have no magnetic order, and made weak magnets' moments several times too large. Its competing phases and elements may have used any of our builds. Put on one zero, their energies agreed within 0.13 meV per atom in nine of ten, but about one magnetic run in fifty ended in another state."}, "notes": ["The moments are spins alone, and a site's is that within a sphere whose radius is about 0.4 of its atom's shortest bond.", "A label such as Rh1 counts that element's sites, in the structure's order.", "The values with spin–orbit coupling rest on a further run, with no atom moved and the spins started along c. All the others leave it out.", "The magnetic orders were compared without spin–orbit coupling, which is strong on Rh, and can change which is lowest."], "caution": "Some of these results are doubtful; see the notes after them.", "structure": {"cell": {"a": 4.453, "c": 10.568}, "sites": [["La", "2g", 0, 0.5, 0.2553], ["Rh", "1a", 0, 0, 0], ["Rh", "1b", 0.5, 0.5, 0], ["Rh", "2g", 0, 0.5, 0.6225], ["Zn", "1c", 0.5, 0.5, 0.5], ["Sb", "1d", 0, 0, 0.5], ["Sb", "2g", 0, 0.5, 0.866]], "relaxed_in": "r²SCAN", "starting_structure": "a calculated one from the Alexandria database"}, "values": {"magnetic_order": "antiferromagnetic", "kind_of_order_is_decided_in_this_method": false, "net_moment_μB_per_formula_unit": 0.0, "site_moments_μB": {"Rh1": [0.31, -0.31], "Rh2": [0.3, -0.3]}, "with_spin_orbit": {"sizes_of_spin_moments_μB": {"Rh": {"from": 0.0, "to": 0.25}}}, "without_it_on_the_same_k_points": {"sizes_of_spin_moments_μB": {"Rh": {"from": 0.0, "to": 0.26}}}, "list_of_orders": [{"order": "the ground state's order (spins opposed in all of the Rh1–Rh1 pairs at 10.65 Å)", "energy_meV_per_magnetic_atom": -0.3}, {"order": "parallel spins (0.2 μB on Rh)", "energy_meV_per_magnetic_atom": 0}, {"order": "no moments", "energy_meV_per_magnetic_atom": 3.8}]}, "ground_state": {"method": "r²SCAN", "program": "dft", "energy_above_hull_meV_per_atom": 0}, "notes_on_the_results": {"notes": ["By their coarse meshes of k-points, the list's energies can be several meV off.", "The magnetic order is undecided, since the lowest states are too close to rank with confidence. One of them has a net moment of 0.6 μB per formula unit, and the values are for another. Spins are parallel out to 9.96 Å, and opposed in all of the Rh1–Rh1 pairs at 10.57 Å and in all of the Rh2–Rh2 pairs at 10.57 Å. The spins form alternating (001) layers, 10.6 Å apart. DFT often gives a metal weak moments that the real one lacks, so this one's may not be real.", "This is the lowest state found from 11 collinear starts. The list's distances and energies, per magnetic atom, are from rougher runs with fewer k-points, on the structure relaxed from parallel spins. With the two compared states relaxed and with the full k-points, this state lies 0.3 meV per magnetic atom below parallel spins. The atoms that count as magnetic here are half of the Rh."]}}